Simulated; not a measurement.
{"formula": "Hf5Ru4Zn", "space_group": "P4/mmm", "property": "orbital make-up of the electronic states", "method": {"name": "r²SCAN, with Löwdin's projections of the states", "program": "our DFT code", "known_error": "In our tests on 61 crystals, our DFT code and VASP agreed within 0.05 eV on a centre and 1 point on a share nine times in ten, but another choice of orbitals often changes a share by 10 to 60% of itself, and typically moves a centre by 0.1 eV, or by 0.3 for an early metal's d and 0.7 for a metal's p."}, "notes": ["Our DFT code projects the states on free atoms' orbitals, made orthogonal by Löwdin's method, and our own script averages over energy, so counts and shares are approximate.", "A shell's centre is the mean energy of the middle 80% of its filled states, over all its element's atoms, and its marks are the means around their 10% and 90% points. Its count includes its share of the bonds, so a formally empty shell has one too.", "In our tests against measurement (in arXiv:1505.05245 and arXiv:2007.11150), r²SCAN put the d states of Zn and Cd 1.6 to 3.2 eV too high.", "Energies are from the Fermi level, and states are counted down to −12 eV, or −17 for Hf 5d and Zn 3d. A shell may have gaps between its marks, so its centre is a mean and needn't be a level. Weight in a distant band can pull a mark far out, and the centre too.", "Densities of states are of both spins, and are converged to about 5%, except beside narrow peaks and in dips. Those at the Fermi level are averaged over about 0.1 eV, so beside a steep edge they take in its tail.", "The rest of the states lies in shells that aren't named, such as most elements' outer s, or in no orbital, as between the atoms. Most metals' empty p shells aren't projected on, so their neighbours' counts and shares take in part of that weight.", "These states are calculated without spin–orbit coupling, which would split Hf 5d."], "values": {"filled_shells": {"Hf 5d": {"electrons_per_atom": 3.0, "centre_eV": -2.9, "lower_mark_eV": -4.9, "upper_mark_eV": -0.8}, "Ru 4d": {"electrons_per_atom": 7.4, "centre_eV": -2.93, "lower_mark_eV": -4.5, "upper_mark_eV": -1.6}, "Zn 3d": {"electrons_per_atom": 9.9, "centre_eV": -7.55, "lower_mark_eV": -7.7, "upper_mark_eV": -7.3}}, "states_at_the_fermi_level_per_eV_per_atom": 0.15, "mean_states_per_eV_per_atom_in_ranges_from_the_fermi_level": {"−1.5 to 0 eV": 0.43, "−0.3 to 0 eV": 0.22, "0 to 0.3 eV": 0.19, "0 to 1.5 eV": 0.77}, "shares_at_the_fermi_level_percent": {"Hf 5d": 55, "Ru 4d": 22, "the rest": 23}, "states_at_the_fermi_level_per_eV_per_atom_of_its_element": {"Hf 5d": 0.17, "Ru 4d": 0.084, "Zn 3d": 0.004}}, "structure": {"cell": {"a": 3.233, "c": 16.283}, "sites": [["Hf", "1a", 0, 0, 0], ["Hf", "2g", 0, 0, 0.1983], ["Hf", "2g", 0, 0, 0.3965], ["Ru", "2h", 0.5, 0.5, 0.0992], ["Ru", "2h", 0.5, 0.5, 0.2984], ["Zn", "1d", 0.5, 0.5, 0.5]], "relaxed_in": "r²SCAN", "starting_structure": "a calculated one from the Alexandria database"}, "ground_state": {"method": "r²SCAN", "program": "our DFT code", "energy_above_hull_meV_per_atom": 8, "magnetic_order": "none"}, "notes_on_the_results": {"notes": ["Within 1.5 eV of the Fermi level the density of states, per eV and atom and averaged over about 0.1 eV, is highest (1.21) at +1.30 eV. Within 1.5 eV of the Fermi level it is lowest (0.13) at +0.05 eV."]}, "run_times": {"this_property": ["Our DFT code, r²SCAN single point with density of states (10 atoms, 363 k-points, 1,600-point k-mesh for the density of states): 24 s on 16 vCPUs (AMD EPYC)."]}}